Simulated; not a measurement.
{"property": "adsorption energy", "adsorbate": "MgCp2", "adsorbate_name": "bis(cyclopentadienyl)magnesium", "adsorbate_formula": "C10H10Mg", "surface": "bare bixbyite Y₂O₃(111)", "series": ["Adsorption of the compounds MCp2 on bare bixbyite Y₂O₃(111), changing the central atom M", "Adsorption of MgCp2 on bare oxides, changing the oxide", "Adsorption of MgCp2 on bixbyite Y₂O₃(111), changing how the surface is ended"], "definition": "The energy of the slab with one adsorbate, less those of the relaxed clean slab and the free adsorbate, so that a negative one means binding. It has no zero-point, thermal or spin–orbit term.", "method": "Plane-wave PAW DFT, with a dipole correction and Gaussian smearing of 0.01 eV, extrapolated to none. r²SCAN+rVV10 relaxed the slabs at a cutoff of 570 eV with the Γ point. rev-vdW-DF2, RPBE-D3, HSE06-D3 and ωB97M-V are self-consistent single points on those structures, at 510 eV (570 for ωB97M-V). D3 is the dftd3 library's, with zero damping for RPBE and Becke–Johnson damping for HSE06. The free adsorbate is in a box, at Γ, relaxed from a conformer that the learned potential OrbMol chose. The DFT code's cutoffs are the middle of a smooth edge, and its single points have its search for lower electronic states. The slab's runs have no spin, and that with the adsorbate was tested for a magnetic state.", "slab": "The slab was cut from the bulk crystal, with 3 trilayers, of which the lowest is held. Its back is bare and relaxed. Its cell has 72 O and 48 Y, and one adsorbate on one side, which is 0.52 per nm².", "search": "The learned potential PET-MAD with D3 and another learned potential proposed poses from 240 starts and 48 further moves. DFT took a few steps in 14 trials, and went on to relax 4. The search was for the whole molecule, and didn't look for its reactions, whose products may lie much lower. A further search with PET-MAD, from 80 more starts, let the molecule's ligands slip on its metal, and DFT's trials include its best whole poses. Starts were put in contact, so a barrier may lie between the gas and a structure here.", "known_errors": "Against 25 measured energies of small molecules on bare MgO, TiO₂ and ZnO, r²SCAN+rVV10 passed our check. It missed them by 0.12 eV on average (20% of their mean), always binding too strongly, and changes between like cases by 0.08 eV (23%). The other methods' errors in the energies were 9% in rev-vdW-DF2, 17% in RPBE-D3, 24% in HSE06-D3 and 19% in ωB97M-V. None of those adsorbates had Mg, so this case counts as unchecked. In 76 adsorptions of molecules on silicon and, less often, its oxide and nitride, mostly weak ones, the mean differences from our values corrected to CCSD(T) were 8% (0.05 eV) for r²SCAN+rVV10, 10% for rev-vdW-DF2, 12% for ωB97M-V, 15% for RPBE-D3 and 17% for HSE06-D3. In 70 random cases, two searches that were at least as thorough as this one differed by over 0.05 eV in five (by up to 1.2 eV, or about 50%), and in a sixth only one of them found a minimum with the molecule whole. So a lower structure is missed in a few per cent or more. In 25 cases, 1.3 to 2 times the area moved the energy by 0.02 eV on average (1%), and 0.19 at most. In 27 cases on nine crystalline faces, a slab half as thick again moved it by 0.01 eV on average (1%) and 0.08 at most, but on rutile TiO₂(110) the thickness moved it by up to 0.3 eV (12%).", "notes": ["A ligand has slipped or loosened, so that 7 of the molecule's 10 Mg–C bonds are still near a normal length."], "doubts": ["Some of these results are doubtful; see the notes after them."], "adsorption_energy_eV": {"r²SCAN+rVV10": -2.27, "rev-vdW-DF2": -1.99, "RPBE-D3": -2.03, "HSE06-D3": -2.5, "ωB97M-V": -2.4}, "agreement": "The 5 functionals agree on the sign. They span 0.51 eV, or 22% of r²SCAN+rVV10's value.", "in_r²SCAN+rVV10": {"geometry": {"about": "A bond here is a distance within 0.4 Å of the sum of two covalent radii, or 0.3 Å with H.", "binding": "Its Mg is bonded to 1 O of the surface; 2 of its C are each bonded to 1 Y of the surface. Within the adsorbate 3 Mg–C bonds opened.", "bonds_to_the_surface": {"adsorbate Mg (which had bonds to 10 C) to surface O (which had bonds to 3 Y)": {"ang": [1.91], "bond_index_ICOBI": [0.22]}, "adsorbate C (which had bonds to 2 C, 1 H and 1 Mg) to surface Y (which had bonds to 5 O)": {"ang": [2.88, 3.06], "bond_index_ICOBI": [0.12, 0.08]}}, "height_of_its_lowest_C_over_the_outermost_O_ang": 1.16, "its_most_changed_bonds_free_and_adsorbed_ang": {"Mg–C": [[2.322, 3.981], [2.322, 3.505], [2.322, 3.436], [2.322, 2.481]], "C–C": [[1.418, 1.404], [1.418, 1.408], [1.418, 1.41], [1.418, 1.422]]}, "largest_move_in_the_slab_but_for_H_ang": {"O": 0.17}, "shortest_distance_to_its_periodic_images_ang": 7.64}, "parts_of_the_energy_eV": {"straining_the_slab": 0.52, "straining_the_adsorbate": 1.68, "joining_the_two_in_those_shapes": -4.47}, "rVV10's_term_within_the_whole_eV": -0.55, "bader_charges_e": {"net_on_the_adsorbate's_atoms": 0.0, "at_its_closest_bonds_before_and_after": {"adsorbate Mg (which had bonds to 10 C)": [1.71, 1.71], "surface O (which had bonds to 3 Y)": [-1.44, -1.56], "adsorbate C (which had bonds to 2 C, 1 H and 1 Mg)": [-0.2, -0.18], "surface Y (which had bonds to 5 O)": [2.18, 2.2]}}, "dipole_of_the_free_adsorbate_debye": 0.0, "shift_of_the_vacuum_level_on_adsorption_eV": 0.28, "structure": {"about": "In Å, from the slab's nearest atom, with z along the outward normal.", "cell_ang": [[14.966, 0.0, 0.0], [-7.483, 12.961, 0.0], [0.0, 0.0, 29.0]], "adsorbate": ["Mg 0.05 0.05 1.91", "C -1.76 1.40 2.58", "C -0.57 2.16 2.73", "C 0.22 1.54 3.73", "C -0.48 0.40 4.19", "C -1.69 0.30 3.48", "H -2.57 1.63 1.91", "H -0.34 3.06 2.19", "H 1.18 1.89 4.09", "H -0.14 -0.29 4.96", "H -2.45 -0.45 3.61", "C 2.81 -2.00 1.74", "C 1.77 -1.51 2.57", "C 0.63 -2.32 2.36", "C 0.96 -3.30 1.40", "C 2.31 -3.11 1.04", "H 3.82 -1.60 1.72", "H 1.90 -0.76 3.34", "H -0.29 -2.30 2.94", "H 0.33 -4.15 1.15", "H 2.93 -3.77 0.44"], "nearest_atoms_of_the_slab": ["O 0.00 0.00 0.00", "O 3.73 -4.09 -1.63", "Y 1.91 -5.55 -1.19", "O -1.80 3.09 -0.21", "Y 3.75 -1.86 -1.35", "O -3.61 0.00 -0.17", "Y -0.21 -2.12 -0.95", "O 0.27 -4.11 -1.84", "O -2.05 -3.28 -0.48", "Y -1.84 1.02 -0.97", "O 3.68 0.24 -0.69", "Y -1.62 -5.35 -0.99", "O 0.10 -6.73 -0.64", "O 3.63 -6.74 -0.64", "Y 0.04 3.86 -1.08", "O 1.66 -1.37 -1.96", "O 1.98 2.95 -0.48", "Y 5.35 -5.64 -1.44", "Y 1.70 0.89 -1.27", "O 5.97 -1.21 -1.49"]}}, "orbital_levels_from_the_vacuum_eV": {"about": "A thin slab's edges differ from a thick crystal's, and may be those of either face. An empty level within 1.2 eV of the vacuum is left out.", "r²SCAN+rVV10": {"clean_slab_over_the_whole_zone": {"highest_filled": -5.7, "lowest_empty": -2.19}, "free_adsorbate": {"highest_filled": -5.53}, "with_the_adsorbate_on_the_mesh": {"highest_filled": -5.45, "lowest_empty": -2.44, "shares_of_those_on_the_adsorbate": [0.93, 0.03]}}, "HSE06": {"clean_slab_over_the_whole_zone": {"highest_filled": -6.37, "lowest_empty": -1.99}, "free_adsorbate": {"highest_filled": -5.96}, "with_the_adsorbate_on_the_mesh": {"highest_filled": -5.88, "lowest_empty": -2.25, "shares_of_those_on_the_adsorbate": [0.95, 0.02]}}}, "notes_on_the_results": {"doubts": ["It counts as whole, but has 3 Mg–C bonds stretched by over 18%, and so has gone part of the way to a reaction."]}, "runs_below": "They are those on the slab with its adsorbate, and any that ran out of memory. The references' had like inputs, and are left out with their warnings. The first steps were stopped after six on purpose, which the DFT code can call a failure.", "run_times": ["relaxations with a learned potential, and not DFT (141 atoms): 32 s on one shared H100.", "search for poses with the learned potential PET-MAD-S 1.6.0 and D3, 2 runs (141 atoms): 1,684 to 2,084 s each on 16 vCPUs (AMD EPYC).", "r²SCAN+rVV10 first steps from several poses in the DFT code, 4 runs (141 atoms): 367 to 631 s each on 8 vCPUs (AMD EPYC).", "r²SCAN+rVV10 relaxation, 6 runs (141 atoms): 218 to 960 s each on 8 vCPUs (AMD EPYC, Intel Xeon).", "r²SCAN+rVV10 single point (141 atoms): 728 s on 16 vCPUs (Intel Xeon).", "rev-vdW-DF2 and RPBE single points (141 atoms): 140 s on 8 vCPUs (Intel Xeon).", "HSE06 single point (141 atoms): 793 s on 8 vCPUs (AMD EPYC).", "run in the DFT code that needed more memory: 528 s on 8 vCPUs (Intel Xeon).", "ωB97M-V single point (141 atoms): 2,461 s on 16 vCPUs (AMD EPYC)."]}